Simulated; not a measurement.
{"formula": "InSn2Bi", "space_group": "R3m", "property": "Mössbauer parameters", "of": {"nucleus": "119Sn"}, "method": {"name": "r²SCAN+rVV10", "program": "dft", "known_error": "In our tests its isomer shifts missed 27 measured ones by 0.12 mm/s on average, and its splittings were typically a quarter off, and too large for tin(II)."}, "notes": ["The parameters are for atoms at rest. Velocities are for the γ ray of 23.87 keV. The splitting has the sign of eQVzz, for the excited level's tabulated quadrupole moment Q of −132 mb (Stone, IAEA, INDC(NDS)-0833, 2021). A site's number counts its element's sites in the structure's order.", "The isomer shift is against CaSnO₃ or SnO₂, from the density at the nucleus by a straight line that is fitted to the measured shifts of 27 sites. How well it ranks similar crystals hasn't been tested.", "Spin–orbit coupling is left out, which can move the gradients at and beside In, Sn and Bi. In our tests it moved some heavy elements' by next to nothing, and Bi's in Bi₂Se₃ by over half."], "structure": {"cell": {"a": 4.471, "c": 21.042}, "sites": [["In", "3a", 0, 0, 0], ["Sn", "3a", 0, 0, 0.2505], ["Sn", "3a", 0, 0, 0.4082], ["Bi", "3a", 0, 0, 0.8299]], "relaxed_in": "r²SCAN+rVV10", "starting_structure": "a calculated one from the Alexandria database"}, "values": {"sites": {"Sn1": {"isomer_shift_mm_per_s": 2.65, "quadrupole_splitting_mm_per_s": -0.23, "Vzz_1e21_V_per_m2": 2.76, "asymmetry": 0, "Vzz_axis": "along c (towards a neighbouring Sn)"}, "Sn2": {"isomer_shift_mm_per_s": 2.6, "quadrupole_splitting_mm_per_s": -0.73, "Vzz_1e21_V_per_m2": 8.84, "asymmetry": 0, "Vzz_axis": "along c (towards a neighbouring Sn)"}}, "mean_isomer_shift_mm_per_s": 2.62}, "ground_state": {"method": "r²SCAN+rVV10", "program": "dft", "energy_above_hull_meV_per_atom": 127, "magnetic_order": "none"}, "notes_on_the_results": {"notes": ["By Löwdin's projections, Sn1's valence shell holds 1.57 s and 2.39 p electrons, of which the p orbital along the axis of Vzz holds 0.78 electrons, and the two across it 0.81 each on average; Sn2's valence shell holds 1.54 s and 2.46 p electrons, of which the p orbital along the axis of Vzz holds 0.75 electrons, and the two across it 0.85 each on average. These counts move charge from anions to cations, so they compare only between sites with like neighbours, and to about 0.03 electron. In our tests an imbalance of under 0.2 electron followed the gradient poorly. In a few test crystals an s electron was worth about +3.6 mm/s of shift, and a p electron −0.4."]}, "run_times": {"this_property": ["r²SCAN+rVV10 single point with electric field gradients, 2 runs (4 atoms): 17 s (4,000 k-points) and 21 s (8,788 k-points) on 16 vCPUs (Intel Xeon).", "r²SCAN+rVV10 single point (4 atoms, 2,048 k-points): 66 s on 4 vCPUs (Intel Xeon).", "Together these used 15 vCPU-minutes."]}}